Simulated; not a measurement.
{"formula": "Ag3F5", "space_group": "C2/m", "property": "orbital make-up of the electronic states", "method": {"name": "r²SCAN, with Löwdin's projections of the states", "program": "our DFT code", "known_error": "In our tests on 61 crystals, our DFT code and VASP agreed within 0.05 eV on a centre and 1 point on a share nine times in ten, but another choice of orbitals often changes a share by 10 to 60% of itself, and typically moves a centre by 0.1 eV, or by 0.3 for an early metal's d and 0.7 for a metal's p."}, "notes": ["Our DFT code projects the states on free atoms' orbitals, made orthogonal by Löwdin's method, and our own script averages over energy, so counts and shares are approximate.", "A shell's centre is the mean energy of the middle 80% of its filled states, over all its element's atoms, and its marks are the means around their 10% and 90% points. Its count includes its share of the bonds, so a formally empty shell has one too.", "What a shell has below the lowest energy that is counted, as in the 2s bands of N, O and F, is left out, so its count can be short.", "Energies are from the Fermi level, and states are counted down to −12 eV. A shell may have gaps between its marks, so its centre is a mean and needn't be a level. Weight in a distant band can pull a mark far out, and the centre too.", "Densities of states are of both spins, and are converged to about 5%, except beside narrow peaks and in dips. Those at the Fermi level are averaged over about 0.1 eV, so beside a steep edge they take in its tail.", "The rest of the states lies in shells that aren't named, such as most elements' outer s, or in no orbital, as between the atoms. Most metals' empty p shells aren't projected on, so their neighbours' counts and shares take in part of that weight.", "The remaining notes are on the crystal's structure and ground state.", "Without a U, r²SCAN can turn an insulating oxide or halide with moments into a metal.", "r²SCAN can give a metal moments that are too large, or that the real one lacks, and can choose the wrong order."], "caution": "The crystal's structure or ground state is in some doubt; see the notes after the results.", "values": {"filled_shells": {"Ag 4d": {"electrons_per_atom": 9.5, "centre_eV": -2.4, "lower_mark_eV": -5.1, "upper_mark_eV": -1.0}, "F 2p": {"electrons_per_atom": 5.7, "centre_eV": -4.11, "lower_mark_eV": -5.7, "upper_mark_eV": -1.5}}, "states_at_the_fermi_level_per_eV_per_atom": 0.27, "mean_states_per_eV_per_atom_in_ranges_from_the_fermi_level": {"−1.5 to 0 eV": 0.72, "−0.3 to 0 eV": 0.22, "0 to 0.3 eV": 0.3, "0 to 1.5 eV": 0.17}, "shares_at_the_fermi_level_percent": {"Ag 4d": 66, "F 2p": 32, "the rest": 2}, "states_at_the_fermi_level_per_eV_per_atom_of_its_element": {"Ag 4d": 0.48, "F 2p": 0.14}}, "structure": {"cell": {"a": 6.944, "b": 10.991, "c": 6.699, "beta": 111.17}, "sites": [["Ag", "2a", 0, 0, 0], ["Ag", "2d", 0, 0.5, 0.5], ["Ag", "4g", 0, 0.3266, 0], ["Ag", "4h", 0, 0.1618, 0.5], ["F", "4i", 0.1456, 0, 0.4042], ["F", "8j", 0.0766, 0.322, 0.3353], ["F", "8j", 0.1812, 0.134, 0.939]], "relaxed_in": "r²SCAN", "starting_structure": "a calculated one from the Alexandria database"}, "ground_state": {"method": "r²SCAN", "program": "our DFT code", "energy_above_hull_meV_per_atom": 17, "magnetic_order": "ferrimagnetic", "kind_of_order_is_decided_in_this_method": false}, "notes_on_the_results": {"notes": ["Within 1.5 eV of the Fermi level the density of states, per eV and atom and averaged over about 0.1 eV, is highest (1.56) at the lower end of that range. Within 1.5 eV of the Fermi level it is lowest (0.000) at +1.45 eV.", "The remaining notes are on the crystal's structure and ground state.", "The magnetic order is undecided, since the lowest states are too close to rank with confidence."]}, "run_times": {"this_property": ["Our DFT code, r²SCAN single point with density of states (16 atoms, 294 k-points, 1,584-point k-mesh for the density of states, spin-polarised): 2.1 min on 16 vCPUs (AMD EPYC)."]}}